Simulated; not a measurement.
{"material": "Pd₂Si on 6H-SiC(000-1)", "family": "contacts to silicon carbide", "design": {"semiconductor": "6H-SiC", "face": "(000-1)", "contact": "Pd2Si"}, "name": "Pd₂Si on 6H-SiC(000-1)", "semiconductor": "6H-SiC", "semiconductor_face": "(000-1)", "contact": "Pd2Si", "contact_structure": "Fe₂P type", "contact_space_group": "P-62m", "spin": "none, so any magnetic order is left out", "terminating_element": null, "segregated_element": null, "method": "Periodic cells of alternating semiconductor and contact, each with two interfaces and its own orientation of the contact, which takes the strain. The learned potential PET-MAD chose each cell's endings and arrangement. Our DFT code then relaxed all but the semiconductor's middle in r²SCAN (PAW, 480 eV). A barrier joins r²SCAN's Fermi level to the bulk's HSE06 band edges through the electrostatic potential in that middle, with spin–orbit coupling in the valence edge. It is the named face's, and the interface energy is the mean of that face's and the opposite one's. The interface energy is against the bulk semiconductor and the strained contact, whose strain energy is the learned potential's, at the chemical potentials given, which are in the middle of any range that is left free, and against the pure element for any added atoms. That with no reservoir has each cell at the potentials that favour it least, of those that the two crystals allow. A relaxation has settled once its forces are under 0.12 eV/Å and the next step promises under 0.03 eV, or once they are under 0.35 eV/Å and two steps have gained under 0.03 eV.", "check_against_measurements": {"summary": "This method failed its comparison with measurements on such contacts. Against 8 published barriers of cleanly laid or reacted contacts on bare 6H-SiC, it was 0.39 eV off (root mean square), and 0.18 eV too high on average. Seven more, on oxygen-covered 3C-SiC, were 0.71 eV too low. Over all 15, the difference between two contacts was 0.51 eV off, which is worse than the 0.41 eV of predicting none, and had the right sign in only 12 of 23 pairs that differ by 0.2 eV or more. Most compounds, and interface energies, are unchecked. The calculated gaps are 0.11 to 0.14 eV under the measured ones in Hara's thesis (Kyoto University). So these values are this method's, and aren't known to be a real contact's.", "properties": {}}, "notes": ["on this polar face the barrier is rough, as the potential's slope in the semiconductor's middle is followed in a straight line to the face", "every interface is clean and at 0 K; the search lets the outer 3 to 4 Å of each crystal mix, which for a reactive metal can take up most or all of the contact, as that may be only 11 Å thick", "the search is short and can miss the lowest arrangement, and the barriers have no image lowering or band bending", "the k-mesh is shifted to leave out the zone's centre, so states at a band's very edge aren't sampled; a negative barrier means that the Fermi level lies in the band, and its size is rough", "VASP supplied the band edges' small steps from the k-mesh to the true extrema, and the spin–orbit shift", "the search could add or remove outer atoms, so the element that meets the contact needn't be the one that usually ends this face"], "electron_barrier_eV": 0.79, "hole_barrier_eV": 2.12, "hse06_band_gap_eV": 2.91, "interface_energy_J_per_m2": 1.84, "interface_energy_with_no_reservoir_J_per_m2": 2.15, "values_are": "means over the cells", "cells_without_a_result": 0, "barrier_standard_error_eV": 0.19, "barrier_standard_error_is": "from the 0.27 eV by which such a contact's cells usually scatter", "chemical_potentials_against_the_elements_eV": {"Si": -0.36, "C": -0.36, "Pd": -0.86}, "cells": [{"contact_face": "(10-10)", "contact_strains_percent": [1.5, -4.9], "area_angstrom2": 65.6, "formula": "C64Pd48Si93", "electron_barrier_eV": 0.94, "hole_barrier_eV": 1.97, "interface_energy_J_per_m2": 1.96, "rough_electron_barrier_at_the_opposite_face_eV": 1.36, "k_mesh": [4, 4, 1], "largest_force_eV_per_angstrom": 0.09, "relaxation_settled": true, "thickest_mixed_layer_angstrom": 0.0, "contact_atoms": 69, "contact_atoms_over_3.6_angstrom_from_the_semiconductors": 51, "structure_from_the_learned_potential": {"lattice_angstrom": [[6.153, 0.0, 0.0], [0.0, 10.658, 0.0], [2.444, -5.044, 37.468]], "species": ["Pd", "Pd", "Pd", "Si", "Si", "Si", "Pd", "Pd", "Pd", "Pd", "Si", "Pd", "Si", "Pd", "Pd", "Si", "Pd", "Pd", "Si", "Si", "Si", "Si", "Si", "Si", "Si", "Si", "C", "C", "C", "C", "C", "C", "C", "C", "Si", "Si", "Si", "Si", "Si", "Si", "Si", "Si", "C", "C", "C", "C", "C", "C", "C", "C", "Si", "Si", "Si", "Si", "Si", "Si", "Si", "Si", "C", "C", "C", "C", "C", "C", "C", "C", "Si", "Si", "Si", "Si", "Si", "Si", "Si", "Si", "C", "C", "C", "C", "C", "C", "C", "C", "Si", "Si", "Si", "Si", "Si", "Si", "Si", "Si", "C", "C", "C", "C", "C", "C", "C", "C", "Si", "Si", "Si", "Si", "Si", "Si", "Si", "Si", "C", "C", "C", "C", "C", "C", "C", "C", "Si", "Si", "Si", "Si", "Si", "Si", "Si", "Si", "C", "C", "C", "C", "C", "C", "C", "C", "Si", "Si", "Si", "Si", "Si", "Si", "Si", "Si", "C", "C", "C", "C", "C", "C", "C", "C", "Si", "Si", "Si", "Si", "Si", "Si", "Si", "Si", "Pd", "Pd", "Pd", "Pd", "Pd", "Pd", "Pd", "Si", "Pd", "Si", "Pd", "Si", "Pd", "Pd", "Pd", "Pd", "Pd", "Pd", "Si", "Si", "Si", "Pd", "Pd", "Pd", "Pd", "Pd", "Pd", "Si", "Si", "Si", "Pd", "Pd", "Pd", "Pd", "Pd", "Pd", "Pd", "Pd", "Pd", "Si", "Si", "Si", "Pd", "Pd", "Pd", "Si", "Si", "Si", "Pd", "Pd", "Pd"], "cartesian_positions_angstrom": [[1.811, 0.839, -14.998], [1.838, 8.024, -14.958], [1.939, 4.403, -14.902], [3.619, 2.537, -14.635], [3.629, 6.293, -14.601], [3.56, 9.798, -14.614], [5.96, 6.249, -14.226], [5.851, 9.779, -14.22], [5.923, 2.552, -14.212], [4.379, 4.41, -12.868], [0.618, 4.399, -12.803], [4.219, 8.163, -12.665], [0.479, 7.925, -12.669], [1.956, 9.76, -12.663], [2.264, 2.591, -12.652], [0.503, 0.937, -12.617], [2.26, 6.215, -12.631], [4.232, 0.633, -12.559], [4.607, 4.437, -10.47], [3.114, 7.114, -10.449], [1.512, 4.43, -10.437], [4.57, 9.759, -10.442], [3.059, 1.776, -10.417], [0.024, 7.178, -10.399], [0.026, 1.715, -10.363], [1.543, 9.785, -10.337], [4.653, 6.222, -9.819], [6.131, 3.521, -9.805], [3.067, 3.568, -9.792], [1.548, 6.225, -9.795], [4.602, 0.884, -9.758], [3.069, 8.868, -9.738], [6.132, 8.934, -9.741], [1.566, 0.883, -9.687], [4.627, 6.218, -7.903], [6.15, 3.545, -7.893], [3.074, 3.561, -7.888], [1.544, 6.222, -7.887], [3.076, 8.876, -7.854], [6.143, 8.898, -7.856], [4.607, 0.883, -7.858], [1.547, 0.891, -7.827], [0.005, 5.324, -7.273], [3.085, 5.338, -7.269], [4.608, 2.668, -7.26], [1.53, 7.994, -7.25], [4.616, 7.987, -7.249], [1.539, 2.676, -7.246], [3.081, 10.65, -7.225], [6.15, 0.01, -7.228], [6.155, 5.328, -5.364], [1.536, 7.992, -5.351], [-0.002, 0.003, -5.34], [1.539, 2.672, -5.351], [3.082, 5.333, -5.363], [4.617, 7.989, -5.352], [3.081, 10.655, -5.338], [4.614, 2.668, -5.357], [4.618, 6.215, -4.724], [6.153, 8.881, -4.718], [4.615, 0.893, -4.714], [6.152, 3.555, -4.723], [1.54, 6.214, -4.726], [3.077, 8.877, -4.718], [1.54, 0.891, -4.717], [3.078, 3.558, -4.724], [4.615, 6.217, -2.831], [6.153, 8.882, -2.831], [4.615, 0.888, -2.831], [6.153, 3.553, -2.831], [1.538, 6.217, -2.831], [3.077, 8.882, -2.831], [1.538, 0.888, -2.831], [3.077, 3.553, -2.831], [3.077, 7.105, -2.204], [4.615, 9.77, -2.204], [3.077, 1.776, -2.204], [4.615, 4.441, -2.204], [6.153, 7.105, -2.204], [1.538, 9.77, -2.204], [6.153, 1.776, -2.204], [1.538, 4.441, -2.204], [3.077, 7.105, -0.317], [4.615, 9.77, -0.317], [3.077, 1.776, -0.317], [4.615, 4.441, -0.317], [6.153, 7.105, -0.317], [1.538, 9.77, -0.317], [6.153, 1.776, -0.317], [1.538, 4.441, -0.317], [6.153, 5.329, 0.307], [1.538, 7.993, 0.307], [0.0, 0.0, 0.307], [1.538, 2.664, 0.307], [3.077, 5.329, 0.307], [4.615, 7.993, 0.307], [3.077, 10.658, 0.307], [4.615, 2.664, 0.307], [6.153, 5.329, 2.2], [1.538, 7.993, 2.2], [0.0, 0.0, 2.2], [1.538, 2.664, 2.2], [3.077, 5.329, 2.2], [4.615, 7.993, 2.2], [3.077, 10.658, 2.2], [4.615, 2.664, 2.2], [3.077, 7.105, 2.831], [4.615, 9.77, 2.831], [3.077, 1.776, 2.831], [4.615, 4.441, 2.831], [6.153, 7.105, 2.831], [1.538, 9.77, 2.831], [6.153, 1.776, 2.831], [1.538, 4.441, 2.831], [3.08, 7.101, 4.72], [4.617, 9.768, 4.712], [3.074, 1.775, 4.718], [4.607, 4.442, 4.714], [6.163, 7.096, 4.717], [1.545, 9.772, 4.711], [6.143, 1.772, 4.714], [1.537, 4.438, 4.716], [4.62, 6.218, 5.358], [6.162, 8.877, 5.319], [4.606, 0.882, 5.364], [6.143, 3.551, 5.328], [1.55, 6.207, 5.372], [3.083, 8.878, 5.346], [1.532, 0.896, 5.346], [3.071, 3.55, 5.356], [0.02, 8.879, 7.187], [6.132, 3.555, 7.2], [3.084, 8.878, 7.231], [1.513, 0.903, 7.232], [4.638, 6.218, 7.248], [3.067, 3.548, 7.247], [4.594, 0.874, 7.265], [1.564, 6.197, 7.277], [1.548, 7.983, 7.839], [6.144, 10.642, 7.831], [4.647, 8.009, 7.856], [4.605, 2.654, 7.86], [0.014, 5.316, 7.863], [3.034, 10.651, 7.863], [1.502, 2.689, 7.873], [3.116, 5.312, 7.906], [1.483, 8.2, 9.708], [0.159, 10.389, 9.692], [4.858, 8.143, 9.723], [2.677, 10.542, 9.714], [4.666, 2.87, 9.737], [6.052, 5.05, 9.743], [1.248, 2.906, 9.747], [3.479, 5.162, 9.775], [3.178, 7.159, 11.041], [2.884, 1.884, 11.058], [0.071, 6.903, 11.142], [6.096, 1.553, 11.119], [4.374, 9.937, 11.18], [1.894, 4.592, 11.47], [4.53, 4.809, 13.01], [2.949, 10.038, 13.222], [4.558, 8.189, 13.282], [2.955, 2.982, 13.283], [4.503, 1.177, 13.286], [2.874, 6.479, 13.391], [0.531, 10.078, 13.314], [0.522, 2.955, 13.512], [0.513, 6.46, 13.779], [2.237, 4.656, 14.84], [2.194, 8.362, 14.802], [2.188, 1.129, 14.796], [5.97, 4.634, 15.13], [6.022, 8.37, 15.177], [6.026, 1.115, 15.15], [4.222, 6.488, 15.572], [4.256, 10.05, 15.543], [4.263, 2.916, 15.52], [1.248, 6.505, 16.764], [1.218, 10.057, 16.807], [1.232, 2.9, 16.787], [2.998, 4.692, 17.113], [2.988, 8.297, 17.106], [2.982, 1.147, 17.106], [5.318, 4.689, 17.46], [5.306, 8.289, 17.492], [5.296, 1.144, 17.498], [1.564, 4.701, 19.024], [1.56, 8.274, 19.038], [1.556, 1.145, 19.057], [3.672, 6.483, 18.936], [3.679, 10.042, 19.065], [3.674, 2.922, 18.996], [6.098, 6.483, 18.978], [6.089, 10.042, 19.062], [6.093, 2.927, 19.016], [5.28, 4.717, 20.503], [5.284, 8.23, 20.527], [5.291, 1.172, 20.563], [2.976, 4.704, 20.964], [2.983, 8.272, 20.958], [2.99, 1.161, 20.96], [1.208, 6.478, 21.246], [1.191, 10.025, 21.351], [1.198, 2.943, 21.285]]}, "structure_relaxed_in_r2scan": {"lattice_angstrom": [[6.153, 0.0, 0.0], [0.0, 10.658, 0.0], [2.369, -5.039, 37.423]], "species": ["Pd", "Pd", "Pd", "Si", "Si", "Si", "Pd", "Pd", "Pd", "Pd", "Si", "Pd", "Si", "Pd", "Pd", "Si", "Pd", "Pd", "Si", "Si", "Si", "Si", "Si", "Si", "Si", "Si", "C", "C", "C", "C", "C", "C", "C", "C", "Si", "Si", "Si", "Si", "Si", "Si", "Si", "Si", "C", "C", "C", "C", "C", "C", "C", "C", "Si", "Si", "Si", "Si", "Si", "Si", "Si", "Si", "C", "C", "C", "C", "C", "C", "C", "C", "Si", "Si", "Si", "Si", "Si", "Si", "Si", "Si", "C", "C", "C", "C", "C", "C", "C", "C", "Si", "Si", "Si", "Si", "Si", "Si", "Si", "Si", "C", "C", "C", "C", "C", "C", "C", "C", "Si", "Si", "Si", "Si", "Si", "Si", "Si", "Si", "C", "C", "C", "C", "C", "C", "C", "C", "Si", "Si", "Si", "Si", "Si", "Si", "Si", "Si", "C", "C", "C", "C", "C", "C", "C", "C", "Si", "Si", "Si", "Si", "Si", "Si", "Si", "Si", "C", "C", "C", "C", "C", "C", "C", "C", "Si", "Si", "Si", "Si", "Si", "Si", "Si", "Si", "Pd", "Pd", "Pd", "Pd", "Pd", "Pd", "Pd", "Si", "Pd", "Si", "Pd", "Si", "Pd", "Pd", "Pd", "Pd", "Pd", "Pd", "Si", "Si", "Si", "Pd", "Pd", "Pd", "Pd", "Pd", "Pd", "Si", "Si", "Si", "Pd", "Pd", "Pd", "Pd", "Pd", "Pd", "Pd", "Pd", "Pd", "Si", "Si", "Si", "Pd", "Pd", "Pd", "Si", "Si", "Si", "Pd", "Pd", "Pd"], "cartesian_positions_angstrom": [[1.904, 0.853, -14.926], [1.922, 8.024, -14.918], [1.975, 4.401, -14.871], [3.683, 2.62, -14.631], [3.689, 6.247, -14.584], [3.644, 9.794, -14.604], [6.022, 6.262, -14.22], [5.933, 9.787, -14.197], [5.97, 2.528, -14.175], [4.434, 4.436, -12.922], [0.638, 4.397, -12.812], [4.314, 8.112, -12.686], [0.564, 7.943, -12.695], [2.084, 9.746, -12.631], [2.328, 2.632, -12.622], [0.626, 0.932, -12.596], [2.299, 6.216, -12.633], [4.34, 0.641, -12.542], [4.586, 4.434, -10.503], [3.097, 7.126, -10.48], [1.489, 4.42, -10.451], [4.534, 9.757, -10.432], [3.026, 1.775, -10.422], [-0.016, 7.196, -10.415], [-0.005, 1.7, -10.356], [1.534, 9.788, -10.335], [4.628, 6.219, -9.827], [6.11, 3.511, -9.811], [3.052, 3.569, -9.786], [1.516, 6.227, -9.82], [4.565, 0.877, -9.746], [3.05, 8.856, -9.712], [6.112, 8.943, -9.742], [1.54, 0.883, -9.671], [4.616, 6.214, -7.914], [6.132, 3.533, -7.902], [3.057, 3.56, -7.892], [1.526, 6.218, -7.907], [3.063, 8.868, -7.847], [6.126, 8.902, -7.863], [4.583, 0.878, -7.854], [1.531, 0.888, -7.825], [-0.009, 5.314, -7.276], [3.07, 5.337, -7.269], [4.591, 2.663, -7.256], [1.511, 7.987, -7.25], [4.608, 7.98, -7.241], [1.524, 2.673, -7.239], [3.063, 10.643, -7.211], [6.132, 0.008, -7.221], [6.148, 5.324, -5.37], [1.525, 7.987, -5.356], [-0.012, 0.0, -5.341], [1.53, 2.671, -5.352], [3.072, 5.332, -5.366], [4.61, 7.985, -5.353], [3.071, 10.652, -5.335], [4.605, 2.666, -5.359], [4.613, 6.212, -4.722], [6.146, 8.881, -4.713], [4.607, 0.893, -4.709], [6.144, 3.553, -4.72], [1.532, 6.213, -4.724], [3.069, 8.873, -4.714], [1.531, 0.891, -4.713], [3.071, 3.556, -4.721], [4.615, 6.217, -2.831], [6.153, 8.882, -2.831], [4.615, 0.888, -2.831], [6.153, 3.553, -2.831], [1.538, 6.217, -2.831], [3.077, 8.882, -2.831], [1.538, 0.888, -2.831], [3.077, 3.553, -2.831], [3.077, 7.105, -2.204], [4.615, 9.77, -2.204], [3.077, 1.776, -2.204], [4.615, 4.441, -2.204], [6.153, 7.105, -2.204], [1.538, 9.77, -2.204], [6.153, 1.776, -2.204], [1.538, 4.441, -2.204], [3.077, 7.105, -0.317], [4.615, 9.77, -0.317], [3.077, 1.776, -0.317], [4.615, 4.441, -0.317], [6.153, 7.105, -0.317], [1.538, 9.77, -0.317], [6.153, 1.776, -0.317], [1.538, 4.441, -0.317], [6.153, 5.329, 0.307], [1.538, 7.993, 0.307], [0.0, 0.0, 0.307], [1.538, 2.664, 0.307], [3.077, 5.329, 0.307], [4.615, 7.993, 0.307], [3.077, 10.658, 0.307], [4.615, 2.664, 0.307], [6.153, 5.329, 2.2], [1.538, 7.993, 2.2], [0.0, 0.0, 2.2], [1.538, 2.664, 2.2], [3.077, 5.329, 2.2], [4.615, 7.993, 2.2], [3.077, 10.658, 2.2], [4.615, 2.664, 2.2], [3.077, 7.105, 2.831], [4.615, 9.77, 2.831], [3.077, 1.776, 2.831], [4.615, 4.441, 2.831], [6.153, 7.105, 2.831], [1.538, 9.77, 2.831], [6.153, 1.776, 2.831], [1.538, 4.441, 2.831], [3.078, 7.103, 4.725], [4.612, 9.771, 4.716], [3.072, 1.778, 4.723], [4.607, 4.444, 4.716], [6.162, 7.097, 4.721], [1.541, 9.774, 4.714], [6.138, 1.773, 4.717], [1.537, 4.441, 4.719], [4.618, 6.218, 5.357], [6.157, 8.878, 5.315], [4.601, 0.882, 5.367], [6.143, 3.552, 5.321], [1.548, 6.208, 5.373], [3.078, 8.881, 5.348], [1.528, 0.896, 5.346], [3.071, 3.553, 5.355], [0.01, 8.874, 7.18], [6.132, 3.548, 7.189], [3.074, 8.874, 7.236], [1.503, 0.903, 7.233], [4.636, 6.221, 7.252], [3.07, 3.543, 7.249], [4.588, 0.871, 7.273], [1.559, 6.197, 7.284], [1.537, 7.984, 7.839], [6.14, 10.634, 7.836], [4.638, 8.01, 7.863], [4.608, 2.648, 7.855], [0.01, 5.304, 7.858], [3.019, 10.648, 7.873], [1.501, 2.69, 7.868], [3.117, 5.309, 7.91], [1.427, 8.166, 9.714], [0.108, 10.345, 9.698], [4.869, 8.175, 9.734], [2.686, 10.558, 9.729], [4.732, 2.826, 9.738], [6.04, 5.024, 9.738], [1.245, 2.903, 9.741], [3.451, 5.188, 9.788], [3.148, 7.181, 11.053], [2.928, 1.908, 11.028], [0.008, 6.848, 11.143], [6.181, 1.498, 11.143], [4.337, 9.96, 11.194], [1.883, 4.576, 11.433], [4.525, 4.802, 13.067], [2.955, 10.029, 13.278], [4.58, 8.214, 13.272], [2.948, 2.97, 13.293], [4.516, 1.165, 13.265], [2.882, 6.496, 13.413], [0.549, 10.083, 13.358], [0.527, 2.962, 13.508], [0.516, 6.452, 13.775], [2.239, 4.658, 14.834], [2.194, 8.342, 14.823], [2.189, 1.148, 14.795], [5.99, 4.638, 15.146], [6.018, 8.364, 15.182], [6.025, 1.126, 15.164], [4.22, 6.497, 15.566], [4.256, 10.063, 15.531], [4.277, 2.916, 15.482], [1.288, 6.501, 16.789], [1.239, 10.067, 16.814], [1.266, 2.908, 16.803], [3.015, 4.69, 17.1], [3.011, 8.317, 17.108], [2.998, 1.14, 17.095], [5.334, 4.683, 17.445], [5.325, 8.301, 17.485], [5.302, 1.156, 17.494], [1.567, 4.718, 19.022], [1.58, 8.265, 19.037], [1.576, 1.16, 19.047], [3.694, 6.48, 18.861], [3.696, 10.049, 19.071], [3.694, 2.94, 18.972], [6.106, 6.49, 18.954], [6.11, 10.046, 19.05], [6.108, 2.935, 19.014], [5.276, 4.735, 20.496], [5.281, 8.232, 20.507], [5.3, 1.173, 20.549], [2.984, 4.716, 20.948], [2.996, 8.254, 20.967], [3.012, 1.172, 20.948], [1.211, 6.481, 21.239], [1.228, 10.017, 21.289], [1.211, 2.963, 21.258]]}}, {"contact_face": "(0001)", "contact_strains_percent": [-4.9, -4.9], "area_angstrom2": 32.8, "formula": "C32Pd23Si48", "electron_barrier_eV": 0.65, "hole_barrier_eV": 2.26, "interface_energy_J_per_m2": 1.72, "rough_electron_barrier_at_the_opposite_face_eV": 1.62, "k_mesh": [6, 6, 1], "largest_force_eV_per_angstrom": 0.053, "relaxation_settled": true, "thickest_mixed_layer_angstrom": 0.0, "contact_atoms": 35, "contact_atoms_over_3.6_angstrom_from_the_semiconductors": 26, "structure_from_the_learned_potential": {"lattice_angstrom": [[6.153, 0.0, 0.0], [3.077, 5.329, 0.0], [-3.795, -2.339, 37.371]], "species": ["Pd", "Pd", "Pd", "Si", "Si", "Si", "Pd", "Pd", "Pd", "Si", "Si", "Si", "Si", "C", "C", "C", "C", "Si", "Si", "Si", "Si", "C", "C", "C", "C", "Si", "Si", "Si", "Si", "C", "C", "C", "C", "Si", "Si", "Si", "Si", "C", "C", "C", "C", "Si", "Si", "Si", "Si", "C", "C", "C", "C", "Si", "Si", "Si", "Si", "C", "C", "C", "C", "Si", "Si", "Si", "Si", "C", "C", "C", "C", "Si", "Si", "Si", "Si", "C", "C", "C", "C", "Si", "Si", "Si", "Si", "Pd", "Pd", "Si", "Pd", "Pd", "Pd", "Si", "Si", "Si", "Pd", "Pd", "Pd", "Si", "Pd", "Pd", "Pd", "Si", "Si", "Pd", "Pd", "Pd", "Si", "Pd", "Pd", "Pd", "Si"], "cartesian_positions_angstrom": [[3.989, 0.789, -14.685], [3.296, 4.16, -14.685], [6.561, 3.076, -14.684], [1.539, 0.9, -14.645], [4.613, 2.678, -13.096], [7.691, 4.453, -12.834], [5.346, 4.81, -12.706], [6.092, 0.974, -12.712], [2.399, 2.244, -12.709], [7.693, 4.443, -10.423], [6.15, 1.729, -10.398], [4.662, 4.464, -10.396], [3.036, 1.806, -10.4], [4.572, 0.892, -9.781], [3.1, 3.591, -9.781], [6.174, 3.518, -9.78], [1.538, 0.891, -9.717], [4.601, 0.889, -7.88], [3.084, 3.567, -7.879], [6.162, 3.543, -7.879], [1.539, 0.89, -7.85], [4.616, 2.666, -7.255], [1.55, 2.67, -7.246], [6.144, 0.009, -7.245], [6.152, 5.319, -7.245], [-0.002, 0.003, -5.351], [1.543, 2.668, -5.351], [6.155, 5.326, -5.35], [4.616, 2.666, -5.355], [4.614, 0.89, -4.719], [6.155, 3.551, -4.719], [1.539, 0.889, -4.721], [3.079, 3.555, -4.719], [4.615, 0.888, -2.831], [6.153, 3.553, -2.831], [1.538, 0.888, -2.831], [3.077, 3.553, -2.831], [3.077, 1.776, -2.204], [4.615, 4.441, -2.204], [6.153, 1.776, -2.204], [7.692, 4.441, -2.204], [3.077, 1.776, -0.317], [4.615, 4.441, -0.317], [6.153, 1.776, -0.317], [7.692, 4.441, -0.317], [0.0, 0.0, 0.307], [1.538, 2.664, 0.307], [6.153, 5.329, 0.307], [4.615, 2.664, 0.307], [0.0, 0.0, 2.2], [1.538, 2.664, 2.2], [6.153, 5.329, 2.2], [4.615, 2.664, 2.2], [3.077, 1.776, 2.831], [4.615, 4.441, 2.831], [6.153, 1.776, 2.831], [7.692, 4.441, 2.831], [3.085, 1.778, 4.71], [4.615, 4.436, 4.716], [6.152, 1.776, 4.704], [7.686, 4.434, 4.721], [4.626, 0.884, 5.344], [6.145, 3.538, 5.372], [1.54, 0.895, 5.318], [3.074, 3.553, 5.365], [1.546, 0.901, 7.175], [4.632, 0.873, 7.222], [3.071, 3.561, 7.254], [6.126, 3.53, 7.272], [6.156, 5.321, 7.784], [0.036, 0.019, 7.879], [4.576, 2.636, 7.9], [7.684, 2.668, 7.897], [2.92, 0.252, 9.618], [0.506, 0.128, 9.724], [4.235, 2.282, 9.736], [1.659, 2.441, 9.784], [5.93, 1.821, 11.247], [3.136, 3.772, 11.247], [6.816, 4.17, 11.266], [5.352, 3.898, 13.128], [7.782, 5.3, 13.134], [1.614, 2.52, 13.209], [3.881, 2.117, 13.313], [0.83, 0.355, 13.313], [6.967, 3.903, 15.076], [2.675, 0.678, 15.079], [5.723, 1.776, 15.097], [3.281, 3.913, 15.097], [0.82, 0.339, 17.022], [5.38, 3.895, 16.994], [1.618, 2.507, 16.98], [7.771, 5.272, 16.996], [3.898, 2.116, 17.022], [6.974, 3.888, 18.895], [2.672, 0.693, 18.893], [5.74, 1.767, 18.893], [3.277, 3.881, 18.893], [0.819, 0.336, 20.804], [5.379, 3.913, 20.798], [1.598, 2.496, 20.798], [7.79, 5.259, 20.797], [3.898, 2.113, 20.731]]}, "structure_relaxed_in_r2scan": {"lattice_angstrom": [[6.153, 0.0, 0.0], [3.077, 5.329, 0.0], [-3.798, -2.323, 37.365]], "species": ["Pd", "Pd", "Pd", "Si", "Si", "Si", "Pd", "Pd", "Pd", "Si", "Si", "Si", "Si", "C", "C", "C", "C", "Si", "Si", "Si", "Si", "C", "C", "C", "C", "Si", "Si", "Si", "Si", "C", "C", "C", "C", "Si", "Si", "Si", "Si", "C", "C", "C", "C", "Si", "Si", "Si", "Si", "C", "C", "C", "C", "Si", "Si", "Si", "Si", "C", "C", "C", "C", "Si", "Si", "Si", "Si", "C", "C", "C", "C", "Si", "Si", "Si", "Si", "C", "C", "C", "C", "Si", "Si", "Si", "Si", "Pd", "Pd", "Si", "Pd", "Pd", "Pd", "Si", "Si", "Si", "Pd", "Pd", "Pd", "Si", "Pd", "Pd", "Pd", "Si", "Si", "Pd", "Pd", "Pd", "Si", "Pd", "Pd", "Pd", "Si"], "cartesian_positions_angstrom": [[3.988, 0.781, -14.674], [3.3, 4.152, -14.675], [6.574, 3.049, -14.678], [1.545, 0.883, -14.665], [4.62, 2.653, -12.97], [7.699, 4.433, -12.816], [5.348, 4.796, -12.737], [6.11, 0.95, -12.736], [2.399, 2.216, -12.738], [7.691, 4.446, -10.396], [6.146, 1.722, -10.412], [4.664, 4.467, -10.409], [3.031, 1.819, -10.41], [4.565, 0.898, -9.775], [3.103, 3.599, -9.773], [6.172, 3.511, -9.778], [1.539, 0.892, -9.716], [4.592, 0.893, -7.879], [3.088, 3.575, -7.878], [6.162, 3.536, -7.88], [1.538, 0.891, -7.85], [4.614, 2.668, -7.248], [1.554, 2.672, -7.241], [6.141, 0.016, -7.24], [6.148, 5.315, -7.24], [-0.005, 0.005, -5.35], [1.543, 2.669, -5.351], [6.153, 5.324, -5.351], [4.614, 2.666, -5.353], [4.611, 0.891, -4.714], [6.154, 3.55, -4.714], [1.538, 0.89, -4.717], [3.079, 3.557, -4.714], [4.615, 0.888, -2.831], [6.153, 3.553, -2.831], [1.538, 0.888, -2.831], [3.077, 3.553, -2.831], [3.077, 1.776, -2.204], [4.615, 4.441, -2.204], [6.153, 1.776, -2.204], [7.692, 4.441, -2.204], [3.077, 1.776, -0.317], [4.615, 4.441, -0.317], [6.153, 1.776, -0.317], [7.692, 4.441, -0.317], [0.0, 0.0, 0.307], [1.538, 2.664, 0.307], [6.153, 5.329, 0.307], [4.615, 2.664, 0.307], [0.0, 0.0, 2.2], [1.538, 2.664, 2.2], [6.153, 5.329, 2.2], [4.615, 2.664, 2.2], [3.077, 1.776, 2.831], [4.615, 4.441, 2.831], [6.153, 1.776, 2.831], [7.692, 4.441, 2.831], [3.086, 1.781, 4.713], [4.615, 4.437, 4.718], [6.152, 1.779, 4.704], [7.686, 4.435, 4.723], [4.627, 0.885, 5.34], [6.144, 3.54, 5.368], [1.54, 0.898, 5.314], [3.074, 3.556, 5.363], [1.548, 0.901, 7.172], [4.633, 0.877, 7.222], [3.072, 3.563, 7.257], [6.127, 3.533, 7.274], [6.157, 5.324, 7.773], [0.04, 0.022, 7.876], [4.575, 2.636, 7.901], [7.683, 2.67, 7.888], [2.921, 0.253, 9.614], [0.496, 0.135, 9.726], [4.233, 2.285, 9.743], [1.644, 2.457, 9.783], [5.922, 1.825, 11.252], [3.128, 3.775, 11.246], [6.812, 4.158, 11.284], [5.335, 3.9, 13.145], [7.778, 5.309, 13.145], [1.606, 2.528, 13.217], [3.87, 2.129, 13.338], [0.815, 0.367, 13.351], [6.963, 3.901, 15.089], [2.68, 0.668, 15.085], [5.724, 1.781, 15.106], [3.266, 3.911, 15.108], [0.816, 0.336, 17.048], [5.37, 3.895, 16.997], [1.616, 2.497, 16.984], [7.773, 5.274, 16.998], [3.897, 2.114, 17.045], [6.976, 3.884, 18.89], [2.691, 0.692, 18.894], [5.737, 1.775, 18.889], [3.268, 3.858, 18.892], [0.822, 0.334, 20.824], [5.376, 3.911, 20.783], [1.6, 2.487, 20.795], [7.798, 5.26, 20.784], [3.899, 2.11, 20.732]]}}], "notes_on_the_results": {"notes": ["the search could add or remove atoms at the chemical potentials given, as if from a reservoir, and the interface energy includes what that gained; had the two crystals been their only source, with pure elements left over, the same cells would give 2.15 J/m², or less if those elements reacted in turn"]}, "run_times": ["structure search with the learned potential PET-MAD, 2 runs (103 to 205 atoms): 489 to 970 s each on 16 vCPUs (AMD EPYC).", "r²SCAN relaxation in our DFT code, 2 runs (103 to 205 atoms): 143 to 358 s each on 16 vCPUs (AMD EPYC, Intel Xeon).", "r²SCAN single point in our DFT code (205 atoms): 1,462 s on 16 vCPUs (Intel Xeon).", "r²SCAN single point in our DFT code (103 atoms): 108 s on 16 vCPUs (AMD EPYC)."]}